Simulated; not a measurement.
{"formula": "Ca3LaIn4", "space_group": "R-3m", "property": "plasma frequency and Fermi velocity", "method": {"name": "r²SCAN", "program": "The DFT code and BoltzTraP2 26.3.1", "known_error": "In our tests on 28 metals, its plasma frequencies missed the measured ones by 13% in the median and were mostly too high, most of all in the magnets Fe and FeSn, at 1.7 and 2.6 times the measured."}, "notes": ["BoltzTraP2 interpolated the bands from 663 irreducible k-points. The sums over the Fermi surface are at 300 K, without spin–orbit coupling. The plasma frequency is Drude's, unscreened. All electrons are taken to have one mean free path λ, which isn't calculated. Correlations that make electrons heavier are left out."], "values": {"plasma_frequency_eV": 4.23, "rms_fermi_velocity_1e5_m_per_s": 6.22, "resistivity_times_mean_free_path_1e-16_ohm_m2": 18.1, "lowest_plasma_frequency_eV": 4.14, "highest_plasma_frequency_eV": 4.41, "resistivity_times_mean_free_path_along_best_axis_1e-16_ohm_m2": 17.0, "resistivity_times_mean_free_path_along_worst_axis_1e-16_ohm_m2": 18.7}, "structure": {"cell": {"a": 5.467, "c": 26.972}, "sites": [["Ca", "3a", 0, 0, 0], ["Ca", "6c", 0, 0, 0.2516], ["La", "3b", 0, 0, 0.5], ["In", "6c", 0, 0, 0.1235], ["In", "6c", 0, 0, 0.3742]], "relaxed_in": "r²SCAN", "starting_structure": "a calculated one from the Alexandria database"}, "ground_state": {"method": "r²SCAN", "program": "dft", "energy_above_hull_meV_per_atom": 7, "magnetic_order": "none"}, "notes_on_the_results": {"notes": ["The plasma frequency is 4.14 eV in the ab plane and 4.41 along c, with a root mean square of 4.23. On their own k-mesh, these sums have 0.52 states per eV and atom at the Fermi level.", "The resistivity times λ is 18.7 × 10⁻¹⁶ Ω m² in the ab plane and 17.0 along c, with a harmonic mean of 18.1."]}, "run_times": {"this_property": ["r²SCAN single point with band energies (8 atoms, 196 k-points, bands at 48 k-points): 23 s on 4 vCPUs (AMD EPYC).", "r²SCAN single point with band energies, 6 runs (8 atoms, 196 k-points): from 6 s (bands at 98 k-points) to 29 s (bands at 663 k-points) on 16 vCPUs (AMD EPYC), summing to 1.9 min.", "BoltzTraP2, band interpolation and Boltzmann transport, 4 runs (8 atoms, 5 bands): from 5 s (48 irreducible k-points) to 9 s (663 irreducible k-points) on 4 vCPUs (Intel Xeon), summing to 31 s.", "Together these used 33 vCPU-minutes."]}}